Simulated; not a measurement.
{"formula": "Pd3AgBi", "space_group": "P2_1/m", "property": "optical response and colour of a metal", "method": {"name": "r²SCAN", "program": "dft", "known_error": "In our tests on 21 metals, its reflectance near 633 nm missed the measured one by 4 percentage points in the median, but by 19 to 28 in copper, TiN and AuAl₂, and in an earlier test by 38 in VN."}, "notes": ["The spectrum is that of independent particles, without local fields or spin–orbit coupling. The free electrons' damping isn't calculated, but taken as 0.1 eV. The transitions between bands are smeared by 0.1 eV, and their lifetimes, which would smooth peaks and dips, are left out.", "A reflectance is a flat surface's at normal incidence, and the colour is that of its mirror reflection in daylight. They and ε are means over polarisations. The film is free-standing and has that mean ε, and the sunlight is AM1.5G. The sphere is far smaller than the wavelength, and a value for a range is a mean over photon energy.", "r²SCAN puts the filled d bands of Ag too high, so any transitions from them begin too low, in a true metal by some tenths of an eV.", "The lowest plasmon is taken as the first energy at which ε₁ rises through zero with an ε₂ under 2, or under 5 if that zero is sharp."], "values": {"unscreened_plasma_energy_of_free_electrons_eV": 4.75, "least_unscreened_plasma_energy_over_polarisations_eV": 4.25, "polarisation_of_plasmon_and_onset": "in the direction in which the crystal conducts best", "lowest_plasmon_eV": null, "interband_onset_eV": null, "reflectance_percent": {"450 nm": 50, "550 nm": 58, "633 nm": 62, "650 nm": 62}, "permittivity_at_633_nm": {"ε1": -7.2, "ε2": 19}, "interband_ε2": {"0.5 eV": 60, "0.75 eV": 45, "1 eV": 38, "1.25 eV": 33, "1.5 eV": 24, "2 eV": 18, "3 eV": 11, "5 eV": 5.8}, "plasmonic_quality_−ε1/ε2_at_633_nm": 0.38, "colour_CIELAB": {"L*": 81, "a*": 1, "b*": 7, "C*": 7}, "sunlight_absorbed_by_an_opaque_piece_percent": 37, "daylight_through_a_10_nm_film_percent": 27, "width_of_hyperbolic_range_eV": 0.0, "absorption_of_a_small_sphere_in_water_um2_per_um3": {"400 to 700 nm": 19, "700 to 1350 nm": 4.8}, "mean_interband_ε2_from_800_to_2500_nm": 38}, "structure": {"cell": {"a": 5.114, "b": 4.671, "c": 7.645, "beta": 108.5}, "sites": [["Pd", "2e", 0.0346, 0.25, 0.3974], ["Pd", "2e", 0.4283, 0.25, 0.2004], ["Pd", "2e", 0.8364, 0.25, 0.9951], ["Ag", "2e", 0.6321, 0.25, 0.5873], ["Bi", "2e", 0.2312, 0.25, 0.8016]], "relaxed_in": "r²SCAN", "starting_structure": "a calculated one from the Alexandria database"}, "ground_state": {"method": "r²SCAN", "program": "dft", "energy_above_hull_meV_per_atom": 24, "magnetic_order": "none"}, "notes_on_the_results": {"notes": ["The free electrons' plasma energy is 4.75 eV (5.3 along b, 4.6 at 32° from a and 4.2 at 14° from c). The plasmon is given for light polarised in the direction in which the crystal conducts best. That polarisation's ε₁ first rises through zero at 7.48 eV, but with an ε₂ of 3.6 that is too damped to count as a plasmon. With such a loss a zero counts only if its width is under a fifth of its energy, and this one's width is 5.00 eV. That polarisation has no plasmon up to 24 eV.", "For light polarised in the direction in which the crystal conducts best, the ε₂ of the transitions between bands is already over 1 at 0.3 eV, the lowest energy that is looked at, so no onset is given.", "At 633 nm, depending on the polarisation, the reflectance runs from 60 to 65%, a contrast of 5 points.", "The absorption of a small sphere of it in water has no strong, clear peak between 0.5 and 5 eV, but rises to 83 μm² per μm³ by 5 eV. The sphere's plasmon needs ε₁ near −3.5 and a small ε₂.", "From 7.48 eV to 8 eV, the highest that is looked at, ε₁ is negative for one polarisation and positive for another. But to count as hyperbolic it has to be larger in size than ε₂ in both, and no such range is 0.05 eV wide. Within that stretch it comes nearest at 7.62 eV, where ε is −0.15 + 3.5i at 30° from a and 0.15 + 3.7i along b."]}, "run_times": {"this_property": ["r²SCAN single point with independent-particle optics (10 atoms, 324 k-points, 174 bands, k·p interpolation between the k-points): 4.2 min on 4 vCPUs (AMD EPYC)."]}}